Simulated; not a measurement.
{"formula": "BaSr3Sn2", "space_group": "Pmc2_1", "property": "piezoelectric response", "method": {"name": "r²SCAN, from the Berry phases and stresses of strained cells, the Born charges and the vibrations at Γ, at 0 K", "program": "dft", "known_error": "In our tests of r²SCAN on three crystals like wurtzite, d₃₃ was 2 to 20% from the measured one, and a soft crystal's coefficients, or those whose electrons' and atoms' parts largely cancel, can be much further off."}, "notes": ["The coefficients are the independent ones of one domain, in Voigt's notation, with x along a and y in the plane of a and b. e is for a held strain, and d for a free crystal. Both change sign in the inverted crystal.", "The values leave out spin–orbit coupling."], "caution": "The crystal's structure or ground state is in some doubt; see the notes after the results.", "structure": {"cell": {"a": 5.43, "b": 10.134, "c": 8.721}, "sites": [["Ba", "2a", 0, 0.07, 0], ["Sr", "2a", 0, 0.3279, 0.3704], ["Sr", "2b", 0.5, 0.178, 0.6709], ["Sr", "2b", 0.5, 0.4281, 0.0436], ["Sn", "2a", 0, 0.358, 0.7614], ["Sn", "2b", 0.5, 0.147, 0.2781]], "relaxed_in": "r²SCAN", "starting_structure": "a calculated one from the Alexandria database"}, "values": {"largest_longitudinal_e_C_per_m2": 0.16, "largest_longitudinal_d_pC_per_N": 5.2, "largest_shear_d_pC_per_N": 8.3, "size_of_hydrostatic_d_pC_per_N": 1.5, "largest_longitudinal_g_mV_m_per_N": 22.1, "largest_thickness_coupling_k2_percent": 0.2, "largest_shear_thickness_coupling_k2_percent": 0.4, "largest_clamped_film_e31f_C_per_m2": 0.17, "largest_harvesting_figure_GPa": 0.12, "e_C_per_m2": {"e15": 0.15, "e24": -0.07, "e31": 0.03, "e32": -0.11, "e33": 0.14}, "d_pC_per_N": {"d15": 6.6, "d24": -4.6, "d31": 0.7, "d32": -4.3, "d33": 5.2}, "elastic_constants_GPa": {"C11": 49.6, "C12": 21.6, "C13": 16.2, "C22": 48.4, "C23": 15.6, "C33": 37.4, "C44": 15.5, "C55": 22.4, "C66": 15.9}}, "ground_state": {"method": "r²SCAN", "program": "dft", "energy_above_hull_meV_per_atom": 4, "magnetic_order": "none"}, "notes_on_the_results": {"notes": ["The longitudinal e is largest in size along (x, y, z) = (0.65, 0.00, 0.76), at +0.16 C/m². Of that, 0.00 comes from the electrons with the atoms held, and +0.16 from the atoms' shifts, to which the vibration at 81 cm⁻¹ (63% Sr, 26% Sn and 11% Ba, by kinetic energy) gives +0.13.", "A plate's most nearly longitudinal thickness vibration has a coupling k² of up to 0.2%, with the plate's normal along c. Along it, the static permittivity with the cell held is 26.3, and the stiffness against stretching is 37 GPa. A shear thickness vibration's k² is up to 0.4%, with the normal along (x, y, z) = (0.00, 0.51, 0.86). Its motion is along (x, y, z) = (0.00, 0.80, −0.60), with an e of 0.12 C/m² in size and a stiffness at zero field of 13.7 GPa. The static permittivity along that normal is 25.4.", "In a film that its substrate holds in the plane, the transverse coefficient e₃₁,f, which is the charge on its faces for a stretch in the plane, is up to 0.17 C/m² in size, with the film's normal along c. With that normal, e₃₁,f is −0.17 C/m² for a stretch along (x, y, z) = (0.00, 1.00, 0.00), against −0.03 for one across that. Of the −0.17, +0.01 comes from the electrons with the atoms held, and −0.18 from the atoms' shifts, to which the vibration at 81 cm⁻¹ (63% Sr, 26% Sn and 11% Ba, by kinetic energy) gives −0.21. The harvesting figure e₃₁,f²/ε is up to 0.12 GPa, with the normal along c, where the film's relative permittivity is 26.4.", "In size, the largest longitudinal d is 5.2 pC/N, along c. The largest voltage coefficient g of a plate with electrodes on its faces, which is d over the free crystal's permittivity, both along its normal, is 22.1 mV m/N, along c. The largest shear coefficient of any cut is 8.3 pC/N in size, with the field along (x, y, z) = (0.00, 0.53, 0.85), and the shear in a plane that contains the field. The hydrostatic coefficient, which is the polarisation that an equal pressure on all sides gives, is 1.5 pC/N in size. For a field along the polar axis, in whichever sense gives the larger result, the least of the three principal strain coefficients is −4.3 pC/N.", "The remaining notes are on the crystal's structure and ground state.", "In r²SCAN, a gap as narrow as this crystal's is often half the real one, or less."]}, "run_times": {"this_property": ["r²SCAN DFPT Γ-point phonons, permittivity and Born charges with their ground state (12 atoms, 90 k-points, further k-points of its own for the field's response): 4.4 min on 16 vCPUs (Intel Xeon).", "r²SCAN single point with Berry-phase polarisation, 7 runs (12 atoms, 270 k-points): 40 to 87 s each on 16 vCPUs (Intel Xeon), summing to 6.8 min.", "Together these used 3.0 vCPU-hours."]}}